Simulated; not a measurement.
{"formula": "Sr3Mn2IrO9", "space_group": "P-3m1", "property": "relaxed structure and formation energy", "method": {"name": "r²SCAN+U (U = 1.7 eV on Mn)", "program": "dft", "known_error": "On oxides and halides with a U in our tests, it missed measured formation enthalpies by 0.03 eV per atom and volumes by 1% on average. Its competing phases and elements may have used any of our builds. Put on one zero, their energies agreed within 0.13 meV per atom in nine of ten, but about one magnetic run in fifty ended in another state."}, "notes": ["A learned potential took the relaxation's first steps, and DFT finished it. No distortion of lower symmetry was looked for, except any that an order of spins or orbitals brings, so the crystal may be unstable against one.", "The values with spin–orbit coupling rest on a further run, with no atom moved and the spins started along c. All the others leave it out.", "The hull is built from a list of measured and predicted phases of these elements, in the same method. Most of those were relaxed by a learned potential and then loosely by DFT, which in a few left the potential's cell as it was.", "The energies of the metals with a U, and of O₂, F₂ and Cl₂, each have a shift that is fitted to measured formation enthalpies.", "The states at the Fermi level are averaged over about 0.1 eV.", "A label such as Sr1 counts that element's sites, in the structure's order.", "The formation energy is relative to fcc Sr (ferromagnetic in r²SCAN, unlike the real metal; the moments lower that metal by about 8 meV per Sr atom), Mn's fitted energy, fcc Ir and O₂'s fitted energy.", "Our list of phases has no other structure of this formula, so none was compared.", "The magnetic orders were compared without spin–orbit coupling, which is strong on Ir, and can change which is lowest.", "r²SCAN+U can choose the wrong magnetic order, or give one to a crystal that really has none."], "caution": "Some of these results are doubtful; see the notes after them.", "structure": {"cell": {"a": 5.53, "c": 6.795}, "sites": [["Sr", "1a", 0, 0, 0], ["Sr", "2d", "1/3", "2/3", 0.3253], ["Mn", "2d", "1/3", "2/3", 0.8424], ["Ir", "1b", 0, 0, 0.5], ["O", "3e", 0.5, 0, 0], ["O", "6i", 0.165, 0.835, 0.6631]], "relaxed_in": "r²SCAN+U (U = 1.7 eV on Mn)", "before_relaxation": {"source": "a calculated one from the Alexandria database", "space_group": "P-3m1", "cell": {"a": 5.613, "c": 6.903}, "sites": [["Sr", "1a", 0, 0, 0], ["Sr", "2d", "1/3", "2/3", 0.3268], ["Mn", "2d", "1/3", "2/3", 0.8445], ["Ir", "1b", 0, 0, 0.5], ["O", "3e", 0.5, 0, 0], ["O", "6i", 0.1652, 0.8348, 0.6624]]}}, "values": {"formation_energy_eV_per_atom": -2.318, "energy_above_hull_meV_per_atom": 27, "band_gap_eV": 0.0, "states_at_fermi_level_per_eV_per_atom": 0.28, "unenhanced_sommerfeld_coefficient_mJ_per_K2_per_mol_of_atoms": 0.67, "density_g_per_cm3": 6.54, "volume_Å3_per_atom": 12.0, "magnetic_order": "ferrimagnetic", "kind_of_order_is_decided_in_this_method": false, "net_moment_μB_per_formula_unit": 5.0, "formation_energy_with_spin_orbit_eV_per_atom": -2.326, "band_gap_with_spin_orbit_eV": 0.0, "states_at_fermi_level_with_spin_orbit_per_eV_per_atom": 0.3, "dimensions_of_bonding": 3, "is_polar": false, "nearest_neighbours_Å": {"Mn–O": 1.92, "Ir–O": 1.93, "Sr–O": 2.73}, "neighbours": {"Sr1": "12 O (6 at 2.76 and 6 at 2.78 Å) [SrO₁₂ cuboctahedron]", "Sr2": "12 O (3 at 2.73, 6 at 2.77 and 3 at 2.80 Å) [SrO₁₂ cuboctahedron]", "Mn": "6 O (3 at 1.92 and 3 at 2.02 Å) [MnO₆ octahedron]", "Ir": "6 O at 1.93 Å [IrO₆ octahedron]", "O1": "2 Mn at 1.92 Å (180° apart) and 4 Sr (2 at 2.73 and 2 at 2.76 Å)", "O2": "1 Ir at 1.93 Å, 1 Mn at 2.02 Å (Ir–O–Mn 178°) and 4 Sr (2 at 2.77, 1 at 2.78 and 1 at 2.80 Å)"}, "shortest_distances_of_other_pairs_Å": {"Sr–Mn": 3.28, "Sr–Ir": 3.4, "Mn–Mn": 3.84, "Sr–Sr": 3.88, "Mn–Ir": 3.95}, "lowest_mixture_of_other_formulas": [{"formula": "SrMnO3", "space_group": "C222_1", "share_of_atoms": 0.667, "formation_energy_eV_per_atom": -2.551, "structure_is_from": "the Materials Project"}, {"formula": "SrIrO3", "space_group": "Cmcm", "share_of_atoms": 0.333, "formation_energy_eV_per_atom": -1.934, "structure_is_by_analogy": true}], "energy_above_that_mixture_meV_per_atom": 27}, "notes_on_the_results": {"notes": ["Through its 12 O, Sr1 shares faces with 6 Sr, 6 Mn and 2 Ir, and corners with 12 Sr. Through its 12 O, Sr2 shares faces with 6 Sr, 5 Mn and 3 Ir, and corners with 12 Sr. Through its 6 O, Mn shares faces with 8 Sr, and corners with 3 Mn (Mn–O–Mn 180°) and 3 Ir. Through its 6 O, Ir shares faces with 8 Sr, and corners with 6 Mn.", "The Mn and Ir ions lie on a symmetry axis and, by a rough count from the net moment, may have their d level partly filled, and only parallel spins, which gained nothing by it, were started from a Jahn–Teller distortion that alternates from ion to ion. So r²SCAN+U could have missed a gap that needs such a distortion, or an order of the orbitals or charges.", "Occupations of the d shells' natural orbitals, out of 1 for each spin, with U = 1.7 eV on Mn: Mn, majority 0.99 × 3, 0.71 × 2 and minority 0.19 × 2, 0.10 × 3.", "The electrons with a U may settle in several states, and this is the lowest that a search found in this cell.", "The crystal comes out as a metal with its U, which suits insulators: a U favours moments, and an order of charges or orbitals that would open a gap can be missed."]}, "run_times": {"relaxation_and_ground_state": ["The learned potential PET-OMat, first guess at the structure, which DFT may not use (15 atoms): 7 s on 4 vCPUs (Intel Xeon).", "r²SCAN+U single point, 17 runs (15 atoms, spin-polarised): from 8 s (36 k-points, light settings) to 31 s (4×4×4 k-mesh) on 4 vCPUs (AMD EPYC), summing to 5.3 min.", "r²SCAN+U single point, 11 runs (spin-polarised): from 9 s (15 atoms, 135 k-points, light settings) to 22 s (30 atoms, 72 k-points, light settings) on 16 vCPUs (AMD EPYC), summing to 2.6 min.", "r²SCAN+U search for the lowest filling of the orbitals, 3 runs (15 atoms, 18 k-points, spin-polarised, light settings): 9 s to 2.0 min each on 4 vCPUs (AMD EPYC), summing to 3.6 min.", "r²SCAN+U relaxation, 7 runs (spin-polarised): from 21 s (15 atoms, 288 k-points, 6 steps) to 83 s (15 atoms, 540 k-points, 5 steps) on 16 vCPUs (AMD EPYC), summing to 6.7 min.", "r²SCAN+U single point (15 atoms, 144 k-points, spin-polarised, light settings): 69 s on 4 vCPUs (AMD EPYC).", "r²SCAN+U single point with band energies, 2 runs (15 atoms, 486 k-points, spin-polarised): 11 s (bands at 8 k-points) and 27 s (bands at 131 k-points) on 16 vCPUs (AMD EPYC).", "r²SCAN+U single point with density of states (15 atoms, 135 k-points, 1,080-point k-mesh for the density of states, spin-polarised): 11 s on 16 vCPUs (AMD EPYC).", "r²SCAN+U+SOC single point with density of states (15 atoms, 135 k-points, 1,080-point k-mesh for the density of states): 47 s on 16 vCPUs (AMD EPYC).", "Together these used 3.6 vCPU-hours."]}}